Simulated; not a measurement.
{"title": "Diffusion of Na through ScAl, by Sc vacancies", "series": ["Guests in ScAl, on the Sc site", "Na in intermetallic compounds, on a host atom's site"], "method": "Plane-wave PAW DFT in our DFT code, in a neutral periodic cell of the ideal crystal, of fixed size, at 0 K, with no zero-point energy or spin–orbit coupling. The learned potential PET-OMat-S 1.0 proposed starting structures, and gives none of the values. r²SCAN relaxed them with quicker settings: a 2×2×2 k-mesh, a smearing of 0.2 eV, coarser grids, larger cores for a host's late metals, and plane waves that fade out around 390 eV. r²SCAN's energies are single points at those structures, on a 5×5×5 mesh (interpolated from a coarser one) with that cutoff at 390 eV and a search for lower electronic and magnetic states, and are extrapolated from a smearing of 0.1 eV to none. PBEsol, RPBE and optB86b-vdW gave single points on the coarse mesh, with spin only where r²SCAN has moments and with those structures stretched to each one's own lattice, and take r²SCAN's correction for the mesh.", "search": "The potential found 10 forms and tried 51 paths between them. r²SCAN then made 15 relaxations, screened the saddles that could matter by single points, and made 7 climbing-image elastic bands, from bent starts. No saddle's vibrations were calculated. The search allows one vacancy, within 6.1 Å of the guest, and at most one host atom on a wrong site, so it leaves out clusters of vacancies. This is diffusion through the perfect lattice, while in a real film grain boundaries are often much faster.", "definitions": "The migration barrier is the highest saddle of the lowest path found on which the guest can travel without end, over the defect's lowest form. The pair has to travel as a whole, so the vacancy must also get round the guest, or leave it and come back. A binding energy is positive where the two attract. The activation energies are the highest saddle over the lone guest on its site, with and without the cost of making the vacancy, and hold at low temperature while few guests are paired. But where a vacancy costs less than the binding energy, most guests on these sites are paired in equilibrium, so the one with equilibrium vacancies counts from the pair, and equals the migration barrier. Clusters aren't allowed for. A guest that prefers another sort of site has to pay that difference too. A removed host atom goes to a reservoir at either of two limits. Each is where the host meets that pure element (hexagonal close-packed Sc; face-centred cubic Al) or, if that comes first, where the other element's vacancies cost nothing. Each method has its own limits, which are named as in r²SCAN. These are outer bounds, which ignore antisites, the host's other compounds and any that the guest would form. A relaxation volume is by how much the defect would swell a free crystal, and directions are on the conventional cell's three axes.", "known_errors": "Against measurements, the main method's activation energies with equilibrium vacancies, taken at a pure element's chemical potential or midway between the two and not at these records' narrower limits, were 51% off on average (2.25 eV, and at worst 101% too high, for Mo in MoSi₂) for 10 cases in TiC, ZrC, NbC, NiAl, MoSi₂, TiSi₂, CoSi₂ and TiN, and 9 were too high. That misses our mark for the values. The other functionals erred alike. The cell's size and the search's limits explain a part. The rest, which wasn't tested, is probably that real samples are off stoichiometry, and diffuse by clusters of defects or along boundaries. So diffusion in a real film may be many decades faster. The barrier wasn't checked apart from the other terms. In tests, a final mesh 1.6 times as dense moved 9 barriers by 0.01 eV on average (0.4% of their size, and 0.03 eV at most), and 21 vacancies' formation energies by 0.03 eV on average (1.4% of their size, and 0.13 eV at most). Cells of twice the size moved 14 barriers by 0.09 eV on average (3.0% of their size, and 0.39 eV at most), and 12 vacancies' formation energies by 0.07 eV on average (2.3% of their size, and 0.29 eV at most). VASP in our DFT code's place moved 7 barriers by 0.01 eV on average (0.3% of their size, and 0.02 eV at most), and 4 vacancies' formation energies by 0.01 eV on average (0.3% of their size, and 0.02 eV at most). The search can miss a lower path or form. Of 53 routes that a test searched again, twice as hard and with other potentials, 4 ended with a saddle or a resting form over 0.1 eV lower, and 2 with one that much higher, by up to 23% of the barrier. Binding energies are less sure in proportion. The denser mesh moved 7 of them by 0.03 eV on average (9% of their size, and 0.06 eV at most), and the larger cells moved 10 by 0.04 eV (10%, and 0.14 eV at most).", "doubts": ["Some of these results are doubtful; see the notes after them."], "host": {"name": "ScAl", "structure": "CsCl type", "space_group": "Pm-3m (221)", "r²SCAN lattice constants, Å": [3.371, 3.371, 3.371], "r²SCAN bulk modulus, GPa": 81, "supercell": "108 sites, at least 14.3 Å from their images", "formation energy, eV per atom": {"r²SCAN": -0.49, "PBEsol": -0.47, "RPBE": -0.43, "optB86b-vdW": -0.48}, "r²SCAN mean Bader charges, e": {"Sc": 1.28, "Al": -1.28}, "r²SCAN chemical potentials, in eV from the pure elements'": {"Sc-rich": {"Sc": 0.0, "Al": -0.98}, "Al-rich": {"Sc": -0.98, "Al": 0.0}}}, "values": {"migration barrier, eV": {"r²SCAN": 1.75, "PBEsol": 1.75, "RPBE": 1.5, "optB86b-vdW": 1.64}, "vacancy's formation energy, eV": {"against pure Sc": {"r²SCAN": 1.25, "PBEsol": 1.28, "RPBE": 1.04, "optB86b-vdW": 1.15}, "Sc-rich": {"r²SCAN": 1.25, "PBEsol": 1.28, "RPBE": 1.04, "optB86b-vdW": 1.15}, "Al-rich": {"r²SCAN": 0.26, "PBEsol": 0.35, "RPBE": 0.17, "optB86b-vdW": 0.2}}, "activation energy with equilibrium vacancies, eV": {"Sc-rich": {"r²SCAN": 2.96, "PBEsol": 3.02, "RPBE": 2.51, "optB86b-vdW": 2.78}, "Al-rich": {"r²SCAN": 1.97, "PBEsol": 2.08, "RPBE": 1.65, "optB86b-vdW": 1.82}}, "binding energy of the lowest pair, eV": {"r²SCAN": 0.04, "PBEsol": 0.01, "RPBE": 0.03, "optB86b-vdW": 0.01}, "activation energy at a fixed concentration of vacancies, eV": {"r²SCAN": 1.71, "PBEsol": 1.73, "RPBE": 1.47, "optB86b-vdW": 1.63}, "r²SCAN binding energy of a pair 5.84 Å apart, eV": 0.04, "the path's highest hop that moves the guest": {"in which": "the guest moves 3.61 Å", "its top over the lowest pair, eV": {"r²SCAN": 1.19, "PBEsol": 1.15, "RPBE": 1.01, "optB86b-vdW": 1.08}}, "directions": "That barrier is for travel in all three dimensions.", "agreement": "r²SCAN, PBEsol, RPBE and optB86b-vdW put the migration barrier from 1.50 to 1.75 eV, a spread of 14% of r²SCAN's value."}, "rates": {"about": "Each is log₁₀ of a rate in s⁻¹, as ν exp(−E/kT) with that functional's energy. ν is 3.6 THz, the frequency in a sine-shaped well of the limiting hop's r²SCAN height, length and mass. That leaves out the entropy and the number of equivalent hops, which can add two or more decades, and an error of 0.1 eV is 0.75 decades at 400 °C.", "one pair's passages over the highest saddle": {"100 °C": {"r²SCAN": -11.1, "PBEsol": -11.1, "RPBE": -7.7, "optB86b-vdW": -9.6}, "400 °C": {"r²SCAN": -0.5, "PBEsol": -0.5, "RPBE": 1.3, "optB86b-vdW": 0.3}, "800 °C": {"r²SCAN": 4.3, "PBEsol": 4.3, "RPBE": 5.5, "optB86b-vdW": 4.9}}}, "the lowest form, in r²SCAN": {"form": "The guest is on a site of Sc, 0.09 Å from its centre. Empty site: Sc (5.7 Å from the guest).", "guest's nearest atoms' distances, Å": {"Al": [2.96, 2.96, 2.96, 3.03, 3.03, 3.03, 3.1, 3.25], "Sc": [3.27, 3.27, 3.27, 3.34, 3.34, 3.35]}, "guest's Bader charge, e": 0.75, "guest's Bader volume, Å³": 8.3, "guest's moment, μB": 0.0, "relaxation volume, Å³": -6.6, "atoms around the guest (x y z from it, Å)": "Al -1.66 1.66 -1.81; Al 1.81 1.66 1.65; Al -1.66 -1.81 1.65; Al 1.77 1.70 -1.77; Al -1.70 -1.77 -1.77; Al 1.77 -1.77 1.70; Al 1.79 -1.79 -1.79; Al -1.88 1.88 1.88; Sc -0.02 0.02 3.27; Sc -0.02 3.27 0.02; Sc -3.27 0.02 0.02; Sc 0.08 -0.08 -3.34; Sc 3.34 -0.08 -0.08; Sc 0.08 -3.34 -0.08"}, "the highest saddle, in r²SCAN": {"on a hop in which": "an atom of Sc moves 3.6 Å", "that atom's nearest atoms' distances, Å": {"Al": [2.71, 2.71, 2.72, 2.72]}, "guest's nearest atoms' distances, Å": {"Al": [2.88, 2.88, 2.96, 2.96, 3.0, 3.0, 3.02, 3.02], "Sc": [3.14, 3.2, 3.34, 3.39, 3.39]}, "guest's Bader charge, e": 0.75, "guest's Bader volume, Å³": 8.0, "guest's moment, μB": 0.0, "relaxation volume, Å³": 2.4, "atoms around the guest (x y z from it, Å)": "Al 1.46 -1.46 2.00; Al 1.47 1.46 2.00; Al -1.61 1.87 -1.64; Al -1.60 -1.87 -1.64; Al -1.64 1.96 1.57; Al -1.64 -1.96 1.58; Al 1.92 1.62 -1.68; Al 1.92 -1.62 -1.67; Sc -3.14 0.00 -0.03; Sc 0.05 0.00 -3.20; Sc 3.33 0.00 0.26; Sc 0.27 3.38 0.03; Sc 0.26 -3.38 0.03"}, "path": {"about": "Energies here are r²SCAN's with the quicker settings, over form A, which is the lowest with the final ones. These hops can be repeated without end, and each round advances the guest by 2.38 Å along [1 1 0] on average.", "forms": {"A": {"energy, eV": 0.0, "form": "The guest is on a site of Sc, 0.09 Å from its centre. Empty site: Sc (5.7 Å from the guest)."}, "B": {"energy, eV": 0.12, "form": "The guest is on a site of Sc, 0.08 Å from its centre. Empty site: Sc (4.7 Å from the guest)."}, "C": {"energy, eV": 0.15, "form": "The guest is on a site of Sc, 0.12 Å from its centre. Empty site: Sc (3.5 Å from the guest)."}}, "hops": [{"from": "A", "to": "B", "in which": "an atom of Sc moves 3.63 Å", "top, eV": 1.5}, {"from": "B", "to": "C", "in which": "an atom of Sc moves 3.6 Å", "top, eV": 1.68}, {"from": "C", "to": "C", "in which": "the guest moves 3.61 Å", "top, eV": 1.14}, {"from": "C", "to": "B", "in which": "an atom of Sc moves 3.6 Å", "top, eV": 1.68}, {"from": "B", "to": "A", "in which": "an atom of Sc moves 3.63 Å", "top, eV": 1.5}]}, "notes_on_the_results": {"doubts": ["With the highest saddle the whole cell distorts (its far half by 0.17 Å), so that energy may depend much on the cell's size.", "A host atom's hop limits the path, and atoms can take wrong sites well under its top. Cycles with two host atoms on wrong sites weren't tried, so the barrier is an upper bound."]}, "run_times": ["r²SCAN relaxation of the perfect supercell, in our DFT code (108 atoms): 83 s on 16 vCPUs (AMD EPYC).", "r²SCAN single points at the full cutoff, on the fine mesh with a search for lower electronic states, and on the coarse mesh, in our DFT code, 7 runs (107 to 108 atoms): 26 to 42 s each on one H100.", "single points in PBEsol, RPBE, optB86b-vdW, in our DFT code, 4 runs (107 to 108 atoms): 11 to 20 s each on one H100.", "relaxations of a reference crystal or molecule in each functional, in our DFT code, 8 runs (1 to 2 atoms): 5 to 22 s each on 8 vCPUs (AMD EPYC, Intel Xeon).", "a search for forms and paths with the learned potential PET-OMat-S 1.0, which only proposes structures (107 atoms): 597 s on 8 vCPUs (Intel Xeon).", "a stretch of the search for the lowest path, which is many r²SCAN relaxations and elastic bands, in our DFT code (107 atoms): 187 s on one H100.", "a search for single sites' forms with the learned potential PET-OMat-S 1.0, which only proposes structures, 2 runs (107 to 108 atoms): 33 to 115 s each on 4 vCPUs (Intel Xeon).", "r²SCAN relaxations of one site, in our DFT code, 2 runs (107 to 108 atoms): 85 to 159 s each on 8 vCPUs (AMD EPYC, Intel Xeon 6975P-C)."]}